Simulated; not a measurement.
{"formula": "Ni3P", "space_group": "I-4", "property": "a first look at the mean thermal expansion and, from orthorhombic up, each axis's", "method": {"name": "quasi-harmonic phonons in a learned potential, starting from the crystal as relaxed in r²SCAN", "program": "the learned potential PET-OMat", "settings": {"potential": "PET-OMat"}, "run_in": "PET-OMat", "by_quantity": ["bulk modulus: PET-OMat, Reuss's bound at 300 K, on a structure that the potential relaxed and DFT didn't", "Grüneisen parameter: PET-OMat, quasi-harmonic to first order, on a structure that the potential relaxed and DFT didn't, at 300 K", "heat capacity: PET-OMat, quasi-harmonic to first order, at constant pressure, on a structure that the potential relaxed and DFT didn't, at 300 K", "linear thermal expansion: PET-OMat, quasi-harmonic to first order, on a structure that the potential relaxed and DFT didn't, at 300 K; a mean over directions", "mean linear thermal expansion: PET-OMat, quasi-harmonic to first order, on a structure that the potential relaxed and DFT didn't; a mean over directions"], "in_general": "The potential, not DFT, relaxes the crystal, whose phonons are calculated with it pulled and pushed. Grüneisen's relation gives the expansion, at the volume of 0 K. A potential's phonons can change erratically with strain. Which axis expands most is often wrong. The potential gives the forces and stresses. Our own scripts relax the crystal and take its compliance and force constants by finite differences, phonopy interpolates those, and the scripts sum over the modes.", "caveats": ["This first-order formula was chosen here over the full quasi-harmonic one because it matched measured expansions better, and this crystal may have been among those compared."]}, "caution": "Some of these results are doubtful; see the notes after them.", "structure": {"cell": {"a": 8.867, "c": 4.328}, "sites": [["Ni", "8g", 0.0328, 0.1344, 0.2264], ["Ni", "8g", 0.0767, 0.6118, 0.0083], ["Ni", "8g", 0.1674, 0.7204, 0.495], ["P", "8g", 0.0488, 0.215, 0.7308]], "relaxed_in": "r²SCAN", "starting_structure": "a measured one from the Crystallography Open Database"}, "values": {"mean_linear_thermal_expansion_at_300_K_by_a_learned_potential_in_10⁻⁶/K": 12.5, "mean_linear_thermal_expansion_from_300_to_1000_K_by_a_learned_potential_in_10⁻⁶/K": 13.4, "mean_Grüneisen_parameter_at_300_K_by_a_learned_potential": 2.21, "thermal_pressure_coefficient_at_300_K_by_a_learned_potential_in_MPa/K": 7.53, "Reuss_bulk_modulus_at_300_K_by_a_learned_potential_in_GPa": "197.2 (and 202.9 at 0 K without vibrations)", "heat_capacity_at_constant_pressure_at_300_K_by_a_learned_potential_in_J/(K·mol_of_atoms)": 23.0, "thermal_expansion_along_a_at_300_K_by_a_learned_potential_in_10⁻⁶/K": 10.3, "thermal_expansion_along_b_at_300_K_by_a_learned_potential_in_10⁻⁶/K": 10.3, "thermal_expansion_along_c_at_300_K_by_a_learned_potential_in_10⁻⁶/K": 16.9}, "notes_on_the_results": {"notes": ["Thermal expansion, quasi-harmonic to first order, in the learned potential PET-OMat, which learned PBE. The potential itself relaxed the crystal, to 10.89 Å³ per atom, and every value here is for that structure, which DFT didn't relax. The phonons are on a dense mesh, with the crystal pulled and pushed a little. The axes are those of its cell in I-4, with a = 8.96 and c = 4.34 Å. The values along them are very unsure: the length of our pulls alone can part two equivalent directions by 10 × 10⁻⁶/K, as it did when hcp Zr was treated as orthorhombic. It leaves out electrons, spins, defects, melting and other changes of phase, and any anharmonicity beyond the modes' shift with strain.", "At 300 K the mean linear coefficient is 12.5 × 10⁻⁶/K: 10.3 across c and 16.9 along c. The mean coefficient is 7.1 at 100 K, 11.2 at 200 K, 13.1 at 400 K, 13.3 at 500 K, 13.6 at 700 K and 13.7 at 1000 K, and averages 13.4 from 300 to 1000 K. The modes and the stiffness are kept as at 0 K, so a real crystal's coefficient usually rises further when hot.", "At 300 K the coefficient is the mean Grüneisen parameter, 2.21, times the heat capacity, 3.41 J/(K cm³), over three times the bulk modulus, 200.2 GPa by Reuss's bound, all at the volume that zero-point motion gives at 0 K. The first two multiply to the thermal pressure coefficient, by which the pressure rises at fixed volume: 7.53 MPa/K.", "The lowest third of the modes, at 121 cm⁻¹ on average and with 93% of their kinetic energy on Ni, have a Grüneisen parameter of 2.38, and add 4.8 × 10⁻⁶/K to the mean coefficient. For the middle third (201 cm⁻¹, 93% on Ni) those are 2.15 and 4.2, and for the highest (335 cm⁻¹, 61% on P) 2.08 and 3.5.", "If the cell were held, the thermal pressure would grow by 7.30 across c and 8.02 along c, in MPa/K. The compliances that turn that into strain, at the volume of 0 K, are S₁₁ + S₁₂ = 4.44, S₁₃ = −2.75 and S₃₃ = 7.12 per TPa.", "Zero-point motion changes the static crystal's volume by +0.64%, and warming to 300 K by a further +0.74%. That takes the bulk modulus from the static crystal's 202.9 GPa to 197.2. The heat capacity at 300 K is 22.5 J/(K·mol of atoms) at constant volume, and 23.0 at constant pressure."], "on_the_method": {"caveats": ["The phonons are on a dense mesh, with the crystal pulled and pushed a little. The axes are those of its cell in I-4, with a = 8.96 and c = 4.34 Å. The values along them are very unsure: the length of our pulls alone can part two equivalent directions by 10 × 10⁻⁶/K, as it did when hcp Zr was treated as orthorhombic. It leaves out electrons, spins, defects, melting and other changes of phase, and any anharmonicity beyond the modes' shift with strain."]}}, "run_times": {"this_calculation": ["The learned potential PET-OMat, relaxation (16 atoms): 11 s on 4 vCPUs (AMD EPYC).", "The learned potential PET-OMat, relaxation, and quasi-harmonic phonons in supercells (16-atom unit cell): 2.1 min on 4 vCPUs (AMD EPYC).", "Together these used 9.1 vCPU-minutes."]}}